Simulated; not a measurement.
{"formula": "NbPt2Be", "space_group": "P4/mmm", "property": "Bader charges", "method": {"name": "r²SCAN, with Bader's analysis of the density", "program": "our DFT code", "known_error": "In our tests on over 100 crystals, our DFT code's and VASP's mean charges of an element differed by 0.01 e in the median, and by about 0.3 e at most, in perchlorates, where our DFT code's match a calculation with all the electrons."}, "notes": ["A Bader charge is not an oxidation state: in a salt it's usually smaller, and in an alloy it also counts how the atoms share the space.", "Our own script averages the atoms' charges, and gives any maximum of the density on a bond between two like atoms of a non-metal or metalloid to those atoms.", "Electrons between the atoms, as in an electride, count as an atom's unless the density has a maximum there.", "The values leave out spin–orbit coupling."], "values": {"mean_charges_e": {"Nb": 1.16, "Pt": -1.39, "Be": 1.63}, "mean_basin_volumes_Å3": {"Nb": 13.1, "Pt": 19.9, "Be": 1.9}}, "structure": {"cell": {"a": 2.791, "c": 7.032}, "sites": [["Nb", "1a", 0, 0, 0], ["Pt", "2h", 0.5, 0.5, 0.2937], ["Be", "1b", 0, 0, 0.5]], "relaxed_in": "r²SCAN", "starting_structure": "a calculated one from the Open Quantum Materials Database"}, "ground_state": {"method": "r²SCAN", "program": "our DFT code", "energy_above_hull_meV_per_atom": 0, "magnetic_order": "none"}, "run_times": {"this_property": ["Our DFT code, r²SCAN single point with Bader charges (4 atoms, 3,888 k-points): 31 s on 4 vCPUs (Intel Xeon)."]}}